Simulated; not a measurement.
{"formula": "YHfRu2", "space_group": "P4/mmm", "property": "surface energy and work function", "of": {"face": "(1 0 0)", "terminations": ["YHf, with 2 Ru at 1.64 Å beneath it as cut", "2 Ru, with YHf at 1.64 Å beneath it as cut"]}, "method": {"name": "r²SCAN on a slab", "program": "dft", "known_error": "In our r²SCAN tests, work functions were 0.2 eV too low on average and up to 0.7 (37 faces of 16 crystals), and five elements' mean surface energies within 21% of measurement; compounds' are untested."}, "notes": ["The surface stress is rough: in our test on one face of a metal, it went from 0.8 to 1.9 N/m with the mesh and the thickness.", "The slab's two sides differ, so its energy and stress are their means, and any pair of numbers is in the order of the terminations.", "The slab is bare and stoichiometric. A learned potential (PET-OMat) chose its cut and starting positions, from which r²SCAN relaxed it, with its middle held. A reconstruction may have been missed, and no other thickness was tried.", "The values leave out spin–orbit coupling."], "caution": "The crystal's structure or ground state is in some doubt; see the notes after the results.", "structure": {"cell": {"a": 3.288, "c": 6.701}, "sites": [["Y", "1a", 0, 0, 0], ["Hf", "1b", 0, 0, 0.5], ["Ru", "2h", 0.5, 0.5, 0.2706]], "relaxed_in": "r²SCAN", "starting_structure": "a calculated one from the Alexandria database", "slab": {"atoms": 20, "thickness_A": 16.4, "surface_cell": {"a": 3.29, "b": 6.7, "gamma": 90.0}}}, "values": {"mean_surface_energy_J_per_m2": 2.52, "work_function_eV": [3.41, 4.15], "mean_tensile_surface_stress_averaged_over_directions_N_per_m": 0.7, "outer_atoms_move_out_from_slab_middle_A": [{"Y": 0.12, "Hf": -0.21}, {"Ru": -0.18}]}, "ground_state": {"method": "r²SCAN", "program": "dft", "energy_above_hull_meV_per_atom": 6, "magnetic_order": "none"}, "notes_on_the_results": {"notes": ["The cut breaks 18.2 Hf–Ru (2.79 Å), 18.2 Y–Ru (2.95 Å), 9.1 Ru–Ru (3.29 Å), 4.5 Hf–Hf (3.29 Å) and 4.5 Y–Y (3.29 Å) bonds per nm², for the two new faces together.", "Another cut of this face gives 2.23 J/m².", "Another cut of this face gives 2.55 J/m².", "The remaining notes are on the crystal's structure and ground state.", "Learned potentials relaxed some other structures of this formula and put them higher, and DFT didn't calculate them, so one may still be lower."]}, "run_times": {"this_property": ["The learned potential PET-OMat, first guess at the structure, which DFT may not use (4 atoms): 11 s on 4 vCPUs (AMD EPYC).", "The learned potential PET-OMat, screening and relaxations of candidate slabs, 3 runs (at most 112 atoms): from 16 s (1 face) to 2.2 min (14 faces) on 16 vCPUs (AMD EPYC), summing to 3.2 min.", "r²SCAN relaxation in a fixed cell, 5 runs (cell with vacuum): from 14 s (16 atoms, 64 k-points, 4 steps) to 91 s (40 atoms, 33 k-points, 7 steps) on 16 vCPUs, summing to 3.9 min.", "r²SCAN relaxation in a fixed cell (8 atoms, 121 k-points, cell with vacuum, 4 steps): 55 s on 4 vCPUs (Intel Xeon).", "r²SCAN single point, 4 runs (cell with vacuum): from 31 s (20 atoms, 153 k-points) to 93 s (40 atoms, 85 k-points) on 16 vCPUs (AMD EPYC), summing to 3.1 min.", "r²SCAN single point, 7 runs: from 42 s (4 atoms, 2,890 k-points) to 2.3 min (8 atoms, 1,700 k-points) on 4 vCPUs (Intel Xeon), summing to 10 min.", "Together these used 3.5 vCPU-hours.", "These runs were for 6 cuts of its faces together."]}}